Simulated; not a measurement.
{"material": "amorphous B₀.₇Sr₀.₃O₁.₃₅ on 4H-SiC", "family": "amorphous insulators on GaN and silicon carbide", "design": {"channel": "4H-SiC", "host": "B", "guest": "Sr", "share": 0.3, "nitrogen": 0}, "what": "one cell of amorphous B₀.₇Sr₀.₃O₁.₃₅", "formula": "Sr16B36O70", "method": "Quenched from the melt with the learned potential PET-MAD, which also gave the vibrations, and relaxed with its cell in r²SCAN (our DFT code). The gap with vibrations is from one snapshot, so its difference from the gap at rest is noisy. A gap is at Γ. It passes over one filled level for every 20 anions, and up to as many empty ones that are spread over fewer than ten atoms. The optical permittivity is from r²SCAN in VASP.", "check_against_measurements": {"summary": "Barriers for holes were compared with 18 photoemission values from three groups, mostly of simple oxides on GaN. A change of insulator within one group's values was 0.63 eV off, against 1.03 eV for predicting no change, but among the metal oxides alone it was hardly better than predicting no change. Barriers for electrons failed the same check (1.6 eV off, no better than no change), and oxynitrides, the interface's own dipole and the other properties are unchecked.", "properties": {"barrier for holes": {"bar": "missed, with an error in a change of 0.63 eV, where 0.5 was allowed and predicting no change gives 1.03", "least_change_taken_as_resolved": "0.65 eV"}}, "failed": {"barrier for electrons": "an error in a change of 1.63 eV, against a bar of 0.50 and 1.60 for predicting no change"}}, "known_limit": "Against 12 measured cases on GaN and SiC, ten of this method's conduction edges were within about 0.8 eV, as often high as low. MgO's was about 3 eV too low, and that of an oxide of Al and Ti 1.5 eV too high. So a change in the barrier for electrons between insulators was no better than predicting none.", "caveats": ["By our own rule, a cell is partly crystallised if its cations' strongest Bragg peak is over half a perfect crystal's. Glassy ones have 0.15 to 0.4 of it, and some lie between.", "The hybrid's gaps of these glasses can miss those of real films by about 2 eV either way. Silica's is 9.9 eV against a measured 8.9 (Afanas'ev and Stesmans, 2000), and MgO's barriers on GaN are 2.3 eV for holes and 0.1 for electrons, against a measured 1.2 and 2.8 (Supardan and colleagues, 2019)."], "quench_ps": 14.7, "partly_crystallised": false, "density_g_cm3": 2.635, "optical_permittivity_zz": 2.351, "gap_ev": {"r2scan": 4.69, "hse06": 5.748, "dielectric_dependent_pbe0": 8.176, "dielectric_dependent_pbe0_with_vibrations": 8.104}, "cations": {"B": {"anions_around": 2.722, "median_bond_angstrom": 1.359}, "Sr": {"anions_around": 6.875, "median_bond_angstrom": 2.574}}, "largest_force_left_ev_angstrom": 0.167, "structure_from_learned_potential": {"lattice_angstrom": [[12.607, 0.0, 0.0], [0.0, 12.607, 0.0], [0.0, 0.0, 12.607]], "sites_fractional": [["O", 0.3474, 0.5141, 0.8197], ["O", 0.4728, 0.3806, 0.2131], ["O", 0.5541, 0.5896, 0.4994], ["O", 0.4526, 0.6662, 0.7449], ["B", 0.7165, 0.8083, 0.6187], ["O", 0.5386, 0.205, 0.6216], ["B", 0.8857, 0.8735, 0.0591], ["O", 0.1379, 0.7833, 0.1543], ["B", 0.3322, 0.2246, 0.0278], ["O", 0.9733, 0.4526, 0.9413], ["O", 0.7236, 0.8297, 0.7211], ["O", 0.3017, 0.2557, 0.1174], ["B", 0.2491, 0.2929, 0.6201], ["O", 0.4946, 0.954, 0.2752], ["B", 0.9369, 0.317, 0.6864], ["O", 0.3623, 0.2087, 0.9342], ["B", 0.7444, 0.6559, 0.0753], ["B", 0.4934, 0.1367, 0.553], ["B", 0.5761, 0.6877, 0.5423], ["B", 0.1891, 0.6933, 0.8402], ["Sr", 0.5826, 0.935, 0.4503], ["Sr", 0.7891, 0.1349, 0.1598], ["B", 0.8046, 0.2677, 0.3917], ["B", 0.158, 0.0038, 0.7029], ["O", 0.4461, 0.9654, 0.8618], ["B", 0.8407, 0.0852, 0.4074], ["Sr", 0.4387, 0.1903, 0.2442], ["O", 0.2277, 0.5081, 0.0558], ["B", 0.2432, 0.6022, 0.0124], ["O", 0.8091, 0.3278, 0.1582], ["O", 0.8857, 0.9899, 0.3602], ["B", 0.9935, 0.4271, 0.8434], ["O", 0.2576, 0.008, 0.7157], ["O", 0.1759, 0.3534, 0.5628], ["Sr", 0.3772, 0.8441, 0.709], ["O", 0.0437, 0.7689, 0.3297], ["B", 0.0913, 0.7804, 0.2423], ["B", 0.359, 0.2381, 0.4557], ["O", 0.3459, 0.005, 0.1572], ["O", 0.4985, 0.7664, 0.5336], ["O", 0.8812, 0.2263, 0.661], ["O", 0.9448, 0.7777, 0.7564], ["B", 0.7163, 0.4903, 0.7282], ["B", 0.4166, 0.9563, 0.2095], ["O", 0.2551, 0.2873, 0.7245], ["O", 0.7304, 0.6609, 0.1875], ["O", 0.7266, 0.0512, 0.3817], ["O", 0.319, 0.6782, 0.0386], ["O", 0.5407, 0.4702, 0.3628], ["O", 0.62, 0.5035, 0.1953], ["O", 0.8154, 0.0529, 0.8341], ["B", 0.0158, 0.5287, 0.3162], ["Sr", 0.842, 0.727, 0.4037], ["O", 0.8147, 0.5885, 0.0298], ["O", 0.9306, 0.3539, 0.7877], ["O", 0.1081, 0.5195, 0.6158], ["O", 0.1686, 0.6348, 0.9331], ["O", 0.7543, 0.8701, 0.5388], ["O", 0.6077, 0.3151, 0.9713], ["Sr", 0.3949, 0.146, 0.7508], ["Sr", 0.6006, 0.346, 0.5141], ["B", 0.7889, 0.3896, 0.2397], ["Sr", 0.7865, 0.402, 0.9775], ["O", 0.842, 0.9547, 0.0973], ["Sr", 0.2316, 0.3786, 0.8959], ["Sr", 0.259, 0.8788, 0.0187], ["B", 0.8485, 0.1993, 0.5616], ["O", 0.9821, 0.5624, 0.4039], ["O", 0.9701, 0.7312, 0.5648], ["O", 0.681, 0.443, 0.6488], ["O", 0.802, 0.4971, 0.2462], ["O", 0.4146, 0.8002, 0.1402], ["O", 0.8592, 0.1847, 0.3487], ["O", 0.6865, 0.7274, 0.0199], ["Sr", 0.2782, 0.4329, 0.234], ["O", 0.5972, 0.1871, 0.1246], ["B", 0.7079, 0.5633, 0.2429], ["B", 0.3427, 0.6452, 0.3231], ["B", 0.9608, 0.7505, 0.6625], ["B", 0.1336, 0.1278, 0.9557], ["O", 0.3091, 0.7653, 0.5369], ["O", 0.6723, 0.708, 0.5827], ["O", 0.4744, 0.0337, 0.5713], ["B", 0.5988, 0.2532, 0.0479], ["B", 0.4014, 0.5896, 0.7832], ["O", 0.8181, 0.1918, 0.9765], ["B", 0.0931, 0.4102, 0.5973], ["O", 0.7941, 0.2735, 0.5016], ["O", 0.1524, 0.0313, 0.9733], ["B", 0.396, 0.7459, 0.4829], ["O", 0.7355, 0.8698, 0.3124], ["O", 0.3212, 0.2347, 0.5596], ["O", 0.2419, 0.7829, 0.8365], ["B", 0.8177, 0.1227, 0.9042], ["Sr", 0.787, 0.7198, 0.8654], ["O", 0.6779, 0.6016, 0.355], ["B", 0.5925, 0.5576, 0.4025], ["O", 0.4609, 0.1848, 0.45], ["O", 0.8632, 0.1009, 0.5208], ["Sr", 0.1436, 0.6716, 0.4858], ["O", 0.9951, 0.3655, 0.609], ["O", 0.5736, 0.9582, 0.0156], ["Sr", 0.0057, 0.5992, 0.0615], ["O", 0.7544, 0.533, 0.8098], ["B", 0.5434, 0.4488, 0.2492], ["O", 0.2662, 0.587, 0.3663], ["Sr", 0.8698, 0.9673, 0.6775], ["O", 0.1186, 0.2248, 0.9378], ["B", 0.5124, 0.962, 0.9379], ["O", 0.147, 0.6463, 0.7451], ["O", 0.7512, 0.3434, 0.3391], ["B", 0.3703, 0.7041, 0.1342], ["B", 0.7808, 0.9579, 0.3456], ["O", 0.0606, 0.9987, 0.6863], ["O", 0.3193, 0.2819, 0.3702], ["O", 0.085, 0.4684, 0.792], ["Sr", 0.6124, 0.8263, 0.1584], ["O", 0.0583, 0.5002, 0.2303], ["O", 0.4068, 0.717, 0.3776], ["O", 0.9257, 0.7904, 0.0201], ["O", 0.3651, 0.629, 0.2149], ["B", 0.1129, 0.5473, 0.722]]}, "structure_after_r2scan": {"lattice_angstrom": [[12.004, -0.193, 0.091], [-0.193, 11.921, -0.157], [0.091, -0.157, 12.823]], "sites_fractional": [["O", 0.3823, 0.5494, 0.8507], ["O", 0.4882, 0.3528, 0.1995], ["O", 0.5885, 0.5613, 0.4959], ["O", 0.5106, 0.7066, 0.7907], ["B", 0.7372, 0.7987, 0.6156], ["O", 0.5431, 0.1683, 0.5851], ["B", 0.9318, 0.8948, 0.0559], ["O", 0.133, 0.7392, 0.1772], ["B", 0.3378, 0.2284, 0.0133], ["O", 0.9519, 0.4417, 0.9618], ["O", 0.7655, 0.8384, 0.7097], ["O", 0.3005, 0.226, 0.1051], ["B", 0.2459, 0.3134, 0.5993], ["O", 0.5073, 0.9566, 0.251], ["B", 0.8845, 0.3312, 0.7013], ["O", 0.3667, 0.2385, 0.9194], ["B", 0.7305, 0.6919, 0.0515], ["B", 0.486, 0.0941, 0.5231], ["B", 0.6011, 0.661, 0.553], ["B", 0.2037, 0.6946, 0.8479], ["Sr", 0.5853, 0.8885, 0.4089], ["Sr", 0.8827, 0.1725, 0.1667], ["B", 0.7874, 0.3217, 0.3946], ["B", 0.1751, 0.0108, 0.6788], ["O", 0.4879, 0.0125, 0.8223], ["B", 0.8202, 0.1217, 0.4104], ["Sr", 0.4323, 0.1421, 0.2283], ["O", 0.2424, 0.4989, 0.0538], ["B", 0.255, 0.6022, 0.0211], ["O", 0.8413, 0.3712, 0.1696], ["O", 0.8999, 0.0397, 0.3686], ["B", 0.9667, 0.4273, 0.8619], ["O", 0.2752, 0.0318, 0.7038], ["O", 0.1482, 0.3428, 0.5508], ["Sr", 0.4034, 0.864, 0.7014], ["O", 0.0637, 0.7727, 0.3608], ["B", 0.1017, 0.7596, 0.2692], ["B", 0.3446, 0.2183, 0.4343], ["O", 0.3293, 0.9508, 0.167], ["O", 0.5191, 0.738, 0.5486], ["O", 0.7912, 0.2728, 0.6664], ["O", 0.9092, 0.6334, 0.7482], ["B", 0.5861, 0.4301, 0.7772], ["B", 0.4214, 0.9028, 0.1987], ["O", 0.2648, 0.3271, 0.7002], ["O", 0.6948, 0.693, 0.1574], ["O", 0.7204, 0.0523, 0.3793], ["O", 0.3302, 0.6857, 0.0592], ["O", 0.544, 0.4632, 0.3455], ["O", 0.6324, 0.5, 0.1816], ["O", 0.8744, 0.0923, 0.816], ["B", 0.0389, 0.5046, 0.3261], ["Sr", 0.8583, 0.7148, 0.4], ["O", 0.7912, 0.6073, 0.0092], ["O", 0.8854, 0.3702, 0.8012], ["O", 0.0874, 0.5095, 0.6349], ["O", 0.1807, 0.6399, 0.9439], ["O", 0.7522, 0.8488, 0.5233], ["O", 0.6084, 0.2414, 0.9904], ["Sr", 0.4177, 0.1876, 0.7374], ["Sr", 0.5314, 0.3514, 0.5204], ["B", 0.8172, 0.4458, 0.2429], ["Sr", 0.7506, 0.4049, 0.9961], ["O", 0.8749, 0.9748, 0.0917], ["Sr", 0.2406, 0.3974, 0.8795], ["Sr", 0.2097, 0.8697, 0.0292], ["B", 0.7839, 0.2419, 0.5629], ["O", 0.0005, 0.543, 0.4113], ["O", 0.9574, 0.7257, 0.5785], ["O", 0.527, 0.3772, 0.7109], ["O", 0.8196, 0.5631, 0.2296], ["O", 0.4442, 0.7876, 0.1783], ["O", 0.8323, 0.2272, 0.3545], ["O", 0.7025, 0.7811, 0.9953], ["Sr", 0.2793, 0.4087, 0.2252], ["O", 0.6735, 0.1342, 0.1438], ["B", 0.6999, 0.5978, 0.2205], ["B", 0.348, 0.6258, 0.338], ["B", 0.9304, 0.6819, 0.6645], ["B", 0.1162, 0.1374, 0.9399], ["O", 0.3235, 0.7423, 0.5567], ["O", 0.6933, 0.682, 0.6093], ["O", 0.4723, 0.9835, 0.5365], ["B", 0.6395, 0.1833, 0.0636], ["B", 0.4454, 0.6291, 0.823], ["O", 0.8498, 0.2041, 0.9831], ["B", 0.0681, 0.3963, 0.607], ["O", 0.7418, 0.32, 0.496], ["O", 0.1221, 0.0411, 0.9772], ["B", 0.412, 0.7223, 0.4998], ["O", 0.7824, 0.8755, 0.3028], ["O", 0.3291, 0.264, 0.5368], ["O", 0.2611, 0.7901, 0.8419], ["B", 0.8629, 0.1483, 0.899], ["Sr", 0.7239, 0.6872, 0.831], ["O", 0.6625, 0.63, 0.3331], ["B", 0.5996, 0.5551, 0.3871], ["O", 0.4342, 0.1443, 0.4314], ["O", 0.8238, 0.1445, 0.5238], ["Sr", 0.1461, 0.662, 0.5094], ["O", 0.9707, 0.3414, 0.6303], ["O", 0.5293, 0.9984, 0.013], ["Sr", 0.9861, 0.5953, 0.0771], ["O", 0.6469, 0.4842, 0.8406], ["B", 0.5538, 0.4349, 0.2348], ["O", 0.2696, 0.5631, 0.3827], ["Sr", 0.8791, 0.994, 0.6489], ["O", 0.1116, 0.235, 0.9064], ["B", 0.5108, 0.006, 0.9178], ["O", 0.1558, 0.6412, 0.7575], ["O", 0.7832, 0.4198, 0.3464], ["B", 0.3803, 0.6957, 0.1552], ["B", 0.803, 0.9757, 0.3452], ["O", 0.0778, 0.9866, 0.6515], ["O", 0.3001, 0.2513, 0.348], ["O", 0.065, 0.4693, 0.813], ["Sr", 0.6672, 0.9108, 0.1328], ["O", 0.0722, 0.4709, 0.2376], ["O", 0.4217, 0.6992, 0.3931], ["O", 0.9902, 0.8138, 0.0268], ["O", 0.3634, 0.614, 0.2287], ["B", 0.0952, 0.5444, 0.739]]}, "run_times": ["r²SCAN and HSE06 on the channel's crystal in our DFT code (8 atoms): 8 s on 16 vCPUs (Intel Xeon).", "melt, quench and vibrations of the glass with PET-MAD, 6 runs (122 atoms): 3,415 to 3,608 s each on 4 vCPUs (AMD EPYC).", "r²SCAN relaxation of the glass in our DFT code, 6 runs (122 atoms): 306 to 1,105 s each on 16 vCPUs (AMD EPYC, Intel Xeon).", "levels of the glass in our DFT code, once with HSE06 and twice with dielectric-dependent PBE0, 6 runs (122 atoms): 267 to 363 s each on 16 vCPUs (AMD EPYC).", "melt and quench of the insulator on the channel with PET-MAD, 10 runs (295 atoms): 872 to 2,196 s each on 16 vCPUs (AMD EPYC, Intel Xeon).", "r²SCAN relaxation of the stack in our DFT code, 10 runs (391 atoms): 268 to 475 s each on 16 vCPUs (AMD EPYC, Intel Xeon)."]}